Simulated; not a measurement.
{"formula": "K3BiSc2Se6", "space_group": "C2/m", "property": "orbital make-up of the electronic states", "method": {"name": "r²SCAN+rVV10, with Löwdin's projections of the states", "program": "our DFT code", "known_error": "In our tests on 61 crystals, our DFT code and VASP agreed within 0.05 eV on a centre and 1 point on a share nine times in ten, but another choice of orbitals often changes a share by 10 to 60% of itself, and typically moves a centre by 0.1 eV, or by 0.3 for an early metal's d and 0.7 for a metal's p."}, "notes": ["Our DFT code projects the states on free atoms' orbitals, made orthogonal by Löwdin's method, and our own script averages over energy, so counts and shares are approximate.", "A shell's centre is the mean energy of the middle 80% of its filled states, over all its element's atoms, and its marks are the means around their 10% and 90% points. Its count includes its share of the bonds, so a formally empty shell has one too.", "Energies are from the valence-band top, and states are counted down to −17 eV. A shell may have gaps between its marks, so its centre is a mean and needn't be a level. Weight in a distant band can pull a mark far out, and the centre too.", "The shares of the highest filled and the lowest empty state are means over any states that are degenerate with them. Those within 0.3 eV can differ, since a flatter band nearby can outweigh that state.", "The rest of the states lies in shells that aren't named, such as most elements' outer s, or in no orbital, as between the atoms. Most metals' empty p shells aren't projected on, so their neighbours' counts and shares take in part of that weight.", "The d shell of Sc is wide enough to take in part of the neighbours' states, so its weight in the filled states can be too high.", "These states are calculated without spin–orbit coupling, which would split Bi 6p and Se 4p.", "The remaining notes are on the crystal's structure and ground state.", "With spin–orbit coupling a gap in r²SCAN+rVV10 is usually too narrow, so it needn't be nearer the real one than the gap without."], "caution": "The crystal's structure or ground state is in some doubt; see the notes after the results.", "structure": {"cell": {"a": 7.075, "b": 12.253, "c": 7.877, "beta": 107.47}, "sites": [["K", "2a", 0, 0, 0], ["K", "4g", 0, 0.339, 0], ["Bi", "2d", 0, 0.5, 0.5], ["Sc", "4h", 0, 0.1674, 0.5], ["Se", "4i", 0.2147, 0, 0.7007], ["Se", "8j", 0.2438, 0.3239, 0.7027]], "relaxed_in": "r²SCAN+rVV10", "starting_structure": "a calculated one from the Alexandria database"}, "values": {"filled_shells": {"K 3p": {"electrons_per_atom": 6.0, "centre_eV": -13.42, "lower_mark_eV": -13.6, "upper_mark_eV": -13.1}, "Bi 6s": {"electrons_per_atom": 2.0, "centre_eV": -9.78, "lower_mark_eV": -12.9, "upper_mark_eV": -2.8}, "Bi 6p": {"electrons_per_atom": 2.2, "centre_eV": null, "lower_mark_eV": null, "upper_mark_eV": -1.9}, "Sc 3d": {"electrons_per_atom": 1.6, "centre_eV": null, "lower_mark_eV": null, "upper_mark_eV": -0.9}, "Se 4p": {"electrons_per_atom": 4.9, "centre_eV": -1.76, "lower_mark_eV": -3.4, "upper_mark_eV": -0.6}}, "shares_within_0.3_eV_of_the_valence_band_top_percent": {"Se 4p": 83, "Bi 6s": 9, "Sc 3d": 6, "the rest": 2}, "shares_within_0.3_eV_of_the_conduction_band_bottom_percent": {"Sc 3d": 82, "Se 4p": 6, "Bi 6p": 2, "the rest": 10}, "shares_of_the_highest_filled_state_percent": {"Se 4p": 85, "Bi 6s": 8, "Sc 3d": 5, "the rest": 2}, "shares_of_the_lowest_empty_state_percent": {"Sc 3d": 74, "Se 4p": 7, "Bi 6s": 1, "the rest": 19}}, "ground_state": {"method": "r²SCAN+rVV10", "program": "our DFT code", "energy_above_hull_meV_per_atom": 6, "magnetic_order": "none"}, "notes_on_the_results": {"notes": ["Part of Bi 6p lies far down, among the s bands, which pull its lower mark down to −10.8 eV, and can pull its centre too, which comes out at −3.82 eV, so neither is given as a value.", "Part of Sc 3d lies far down, among the s bands, which pull its lower mark down to −7.8 eV, and can pull its centre too, which comes out at −1.98 eV, so neither is given as a value.", "The highest energy at which K 3p holds most of the states is −13.27 eV, and the next band begins 0.05 eV above that.", "The remaining notes are on the crystal's structure and ground state.", "Spin–orbit coupling narrows the gap in r²SCAN+rVV10 little, if at all. In our tests on such compounds of Pb, Bi or Po, that gap was typically 20 to 30% narrower than HSE06's, which may itself be too wide."]}, "run_times": {"this_property": ["Our DFT code, r²SCAN+rVV10 single point with density of states (12 atoms, 100 k-points, 800-point k-mesh for the density of states): 61 s on 16 vCPUs (Intel Xeon)."]}}